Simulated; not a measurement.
{"formula": "Zr2RhIr3Si4", "space_group": "P-4m2", "property": "orbital make-up of the electronic states", "method": {"name": "r²SCAN, with Löwdin's projections of the states", "program": "our DFT code", "known_error": "In our tests on 61 crystals, our DFT code and VASP agreed within 0.05 eV on a centre and 1 point on a share nine times in ten, but another choice of orbitals often changes a share by 10 to 60% of itself, and typically moves a centre by 0.1 eV, or by 0.3 for an early metal's d and 0.7 for a metal's p."}, "notes": ["Our DFT code projects the states on free atoms' orbitals, made orthogonal by Löwdin's method, and our own script averages over energy, so counts and shares are approximate.", "A shell's centre is the mean energy of the middle 80% of its filled states, over all its element's atoms, and its marks are the means around their 10% and 90% points. Its count includes its share of the bonds, so a formally empty shell has one too.", "Energies are from the Fermi level, and states are counted down to −12 eV, or −17 for Zr 4d and Si 3p. A shell may have gaps between its marks, so its centre is a mean and needn't be a level. Weight in a distant band can pull a mark far out, and the centre too.", "Densities of states are of both spins, and are converged to about 5%, except beside narrow peaks and in dips. Those at the Fermi level are averaged over about 0.1 eV, so beside a steep edge they take in its tail.", "The rest of the states lies in shells that aren't named, such as most elements' outer s, or in no orbital, as between the atoms. Most metals' empty p shells aren't projected on, so their neighbours' counts and shares take in part of that weight.", "These states are calculated without spin–orbit coupling, which would split Ir 5d."], "structure": {"cell": {"a": 4.02, "c": 9.703}, "sites": [["Zr", "2g", 0, 0.5, 0.2535], ["Rh", "1a", 0, 0, 0], ["Ir", "1b", 0.5, 0.5, 0], ["Ir", "2g", 0, 0.5, 0.6295], ["Si", "1c", 0.5, 0.5, 0.5], ["Si", "1d", 0, 0, 0.5], ["Si", "2g", 0, 0.5, 0.8669]], "relaxed_in": "r²SCAN", "starting_structure": "a calculated one from the Alexandria database"}, "values": {"filled_shells": {"Zr 4d": {"electrons_per_atom": 2.9, "centre_eV": -2.47, "lower_mark_eV": -6.9, "upper_mark_eV": -0.3}, "Rh 4d": {"electrons_per_atom": 8.4, "centre_eV": -3.45, "lower_mark_eV": -6.0, "upper_mark_eV": -1.6}, "Ir 5d": {"electrons_per_atom": 8.1, "centre_eV": -3.81, "lower_mark_eV": -6.4, "upper_mark_eV": -1.6}, "Si 3p": {"electrons_per_atom": 2.8, "centre_eV": -4.52, "lower_mark_eV": -7.6, "upper_mark_eV": -1.0}}, "states_at_the_fermi_level_per_eV_per_atom": 0.5, "mean_states_per_eV_per_atom_in_ranges_from_the_fermi_level": {"−1.5 to 0 eV": 0.54, "−0.3 to 0 eV": 0.42, "0 to 0.3 eV": 0.39, "0 to 1.5 eV": 0.45}, "shares_at_the_fermi_level_percent": {"Zr 4d": 51, "Ir 5d": 19, "Si 3p": 15, "Rh 4d": 5, "the rest": 10}, "states_at_the_fermi_level_per_eV_per_atom_of_its_element": {"Zr 4d": 1.29, "Rh 4d": 0.24, "Ir 5d": 0.31, "Si 3p": 0.18}}, "ground_state": {"method": "r²SCAN", "program": "our DFT code", "energy_above_hull_meV_per_atom": 26, "magnetic_order": "none"}, "notes_on_the_results": {"notes": ["Within 1.5 eV of the Fermi level the density of states, per eV and atom and averaged over about 0.1 eV, is highest (0.71) at −1.00 eV. Within 1.5 eV of the Fermi level it is lowest (0.25) at +0.75 eV."]}, "run_times": {"this_property": ["Our DFT code, r²SCAN single point with density of states (10 atoms, 324 k-points, 1,792-point k-mesh for the density of states): 23 s on 16 vCPUs (AMD EPYC)."]}}